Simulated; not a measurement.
{"formula": "BN", "crystal": "cubic BN", "space_group": "F-43m", "property": "how much a point defect lowers the lattice thermal conductivity", "of": {"defect": "P between the atoms", "charge": 1, "unpaired_electrons": 0, "masses_amu": {"P": 31.0}, "1e20_per_cm3_as_percent_of_the_atoms": 0.059}, "series": ["Defects between the atoms in cubic BN, at a charge of +1, as scatterers of heat", "P between the atoms in cubic BN, at each charge, as a scatterer of heat", "P between the atoms in different crystals, at a charge of +1, as a scatterer of heat"], "method": {"programs": "VASP 6.6.1 for the forces, phono3py 4.13 for three-phonon scattering and the Boltzmann equation, FourPhonon 1.3 for four-phonon scattering, and our own scripts for the sum over the three lowest branches, isotope scattering (by Tamura's formula), relaxations, force constants and T-matrix", "steps": ["The defect's spin and starting structure were taken from a separate search of ours in VASP, among several structures. By that search's energies in r²SCAN, set against HSE06's band edges, this is its stable charge for Fermi levels from 1.92 to 3.24 eV above the valence-band top, in a gap of 5.79 eV.", "It was relaxed in r²SCAN in supercells of 64 and 216 sites, and from r²SCAN's structure in HSE06 and in PBEsol in 64, each at that method's own lattice constants, in a uniform background charge. Since one k-point can distort a defect in the small supercell, r²SCAN relaxed it there with 4 symmetric ones, and the force that one alone then leaves was taken out of the other two methods' relaxations. Its distances and stretching constants are given for the large supercell in r²SCAN, and for the small one in the other two.", "In each of those, force constants were calculated for the guest and its first neighbours, and for any far-moved or spin-bearing atoms and their neighbours, by moves of ±0.02 Å, with symmetry used for equivalent atoms. In r²SCAN's small supercell that was done for the nearest 19 atoms, out to about the second neighbours, and every method takes the outer ones' part from there. HSE06 and PBEsol take the change from the small supercell to the large one from r²SCAN. Further out, to about 7 Å, the change in the force constants comes from the defect's strain and the pure crystal's third-order constants.", "Each phonon's rate of scattering is the T-matrix's, which holds to all orders for one defect in an endless crystal (after Mingo and others, 2010). It's averaged over the defect's orientations, multiplied by the concentration, and added to the phonon's other rates. A rate that is given for a frequency is a weighted mean over the phonons within about 12% of it, each scaled to it as the fourth power (or within about 20% and as the square, for the pure crystal's). So near a sharp resonance it can be far from the rate at that very frequency. Mass and bonds interfere, so their separate parts don't add up to the whole. A resonance here is a frequency at which one scattering channel's phase shift rises through an odd multiple of π/2, where that channel scatters as strongly as it can. It may be sharp or very broad, and is counted only if the shift goes on by at least 0.1π before it falls back. The shifts are found with the crystal's spectrum smoothed over about 0.2% of its highest frequency, so a resonance that needs a sharper feature of that spectrum, such as a flat band's edge, isn't counted. In 200 tests on coarser grids of frequencies and wavevectors, 96% gave the same result within 3%. In the others the lowest resonance moved by up to 60%, or was found on only one grid.", "The pure crystal was relaxed in each method, at 0 K and with no thermal expansion. HSE06's was relaxed in r²SCAN with the hybrid's change in the forces and stress added, as found in a supercell of 64 atoms.", "Its harmonic force constants come from moving each atom by ±0.02 Å, in r²SCAN in a supercell of 216 atoms. HSE06's and PBEsol's are those, plus the method's own difference from r²SCAN in 64 atoms. Each supercell has one k-point, away from Γ, and a cutoff of 420 eV. The dipoles' long-range part has VASP's Born charges in PBEsol, and the electronic permittivity in r²SCAN from our DFT code. It's multiplied by 0.97 in HSE06 and 0.83 in PBEsol, as fitted to their distant force constants.", "Its third- and fourth-order constants were fitted to the forces in small, randomly shaken supercells, in r²SCAN and in PBEsol. HSE06 has no fit of its own. It takes r²SCAN's, with the third order multiplied by 1.06, the ratio of the two methods' cubic forces in one shaken supercell.", "The conductivity is the lattice's alone, with three-phonon, four-phonon and natural isotope scattering, and is a mean over directions unless one is named. Relaxation times were summed over a mesh of 29,791 wavevectors, except in the three lowest branches, which our own script summed over 6,000 distinct ones that crowd towards Γ. There the three- and four-phonon rates are interpolated, with the three-phonon ones near Γ calculated on meshes two and four times as fine. For longer waves than were calculated, both are taken to fall as the square of the frequency. What the full solution of the Boltzmann equation adds to the relaxation times' result was taken from a mesh of 9,261 wavevectors, and the tunnelling between branches was added."], "known_error": "This method missed our pass mark against measurements at 300 K. For 11 impurities that give few free carriers, r²SCAN's added thermal resistivity is typically off by a factor of 1.6, either way, where the mark was 1.5. The worst three are off by 2.5 to 3, and the conductivity itself typically by 22%. Of 21 pairs of their samples that differ clearly, 15 are in the right order. A twelfth impurity gave no result. No interstitial is in that check. It's much worse for dopants that give free carriers. For five in Si, 3C-SiC and GaN, the measured added resistivity is typically four times r²SCAN's, and can be far more, probably because the carriers' own scattering is left out. So these values aren't those of a crystal with that many free carriers. The change in the force constants is cut off beyond the nearest atoms, in every method alike. Against r²SCAN's own forces for a frozen sound wave, on ten dopants, that put the bonds' part of the scattering off by about 10% in the middle of the acoustic band, and by a typical factor of 1.5 (2.7 at worst) at the lowest frequencies tested, either way. Against published calculations of 12 defects, r²SCAN's added resistivity is within 40% for nine. For three shallow dopants it's about two to four times smaller than theirs, which we haven't explained."}, "results": {"r²SCAN": {"mean_conductivity_at_300_K_without_free_carriers_W_per_m_K": {"pure": 788, "1e17 per cm³": 784, "1e18 per cm³": 753, "1e19 per cm³": 565, "1e20 per cm³": 220, "1e21 per cm³": 57.5}, "defects_per_cm3_that_lower_it_by": {"a tenth": 2.5e+18, "half": 3e+19}, "with_1e20_defects_per_cm3": {"fall_at_300_K_percent": 72, "added_thermal_resistivity_at_300_K_m_K_per_kW": 3.3, "conductivity_at_300_K_with_part_of_the_scattering_W_per_m_K": {"the change of the bonds alone, as if the guest had no mass": 253}, "other_conductivities_W_per_m_K": {"at 200 K": {"pure": 1530, "with_defects": 293}, "at 400 K": {"pure": 588, "with_defects": 206}, "at 600 K": {"pure": 414, "with_defects": 188}, "with boundaries that limit free paths to 20 nm, at 300 K": {"pure": 67.5, "with_defects": 48.4}, "with boundaries that limit free paths to 100 nm, at 300 K": {"pure": 216, "with_defects": 99.1}, "with boundaries that limit free paths to 1000 nm, at 300 K": {"pure": 535, "with_defects": 148}}, "below_which_half_of_the_heat_is_carried_by_relaxation_times_at_300_K": {"frequency_THz": {"pure": 11}, "free_path_nm": {"pure": 270}}, "mean_scattering_rates_of_phonons_at_300_K_per_ns": {"3 THz": {"by_the_defects": 4.8, "by_their_bonds_alone": 4.5, "in_the_pure_crystal": 5.4}, "4 THz": {"by_the_defects": 26, "by_their_bonds_alone": 23, "in_the_pure_crystal": 9.0}, "6 THz": {"by_the_defects": 390, "by_their_bonds_alone": 370, "in_the_pure_crystal": 19}, "8 THz": {"by_the_defects": 160, "by_their_bonds_alone": 150, "in_the_pure_crystal": 27}, "12 THz": {"by_the_defects": 220, "by_their_bonds_alone": 110, "in_the_pure_crystal": 39}, "16 THz": {"by_the_defects": 210, "by_their_bonds_alone": 170, "in_the_pure_crystal": 69}}}, "lowest_resonance": {"frequency_THz": 6.2}, "the_guest's_neighbours": [{"to": "2 N", "distance_Å": 1.68, "stretching_constant_eV_per_Å2": 17.8}, {"to": "1 N", "distance_Å": 1.76, "stretching_constant_eV_per_Å2": 10.0}, {"to": "1 N", "distance_Å": 1.88, "stretching_constant_eV_per_Å2": 0.6}, {"to": "1 B", "distance_Å": 1.89, "stretching_constant_eV_per_Å2": 12.6}], "principal_stiffnesses_against_moving_that_atom_alone_eV_per_Å2": {"P": [35.9, 45.0, 49.3]}}, "HSE06": {"mean_conductivity_at_300_K_without_free_carriers_W_per_m_K": {"pure": 879, "1e17 per cm³": 874, "1e18 per cm³": 834, "1e19 per cm³": 614, "1e20 per cm³": 234, "1e21 per cm³": 59.8}, "defects_per_cm3_that_lower_it_by": {"a tenth": 2.2e+18, "half": 2.7e+19}, "with_1e20_defects_per_cm3": {"fall_at_300_K_percent": 73, "added_thermal_resistivity_at_300_K_m_K_per_kW": 3.1, "conductivity_at_300_K_with_part_of_the_scattering_W_per_m_K": {"the change of the bonds alone, as if the guest had no mass": 269}, "other_conductivities_W_per_m_K": {"at 200 K": {"pure": 1720, "with_defects": 300}, "at 400 K": {"pure": 651, "with_defects": 222}, "at 600 K": {"pure": 460, "with_defects": 205}, "with boundaries that limit free paths to 20 nm, at 300 K": {"pure": 69.4, "with_defects": 50.2}, "with boundaries that limit free paths to 100 nm, at 300 K": {"pure": 226, "with_defects": 105}, "with boundaries that limit free paths to 1000 nm, at 300 K": {"pure": 579, "with_defects": 157}}, "below_which_half_of_the_heat_is_carried_by_relaxation_times_at_300_K": {"frequency_THz": {"pure": 11}, "free_path_nm": {"pure": 310}}, "mean_scattering_rates_of_phonons_at_300_K_per_ns": {"3 THz": {"by_the_defects": 6.1, "by_their_bonds_alone": 5.8, "in_the_pure_crystal": 4.7}, "4 THz": {"by_the_defects": 36, "by_their_bonds_alone": 33, "in_the_pure_crystal": 8.4}, "6 THz": {"by_the_defects": 430, "by_their_bonds_alone": 420, "in_the_pure_crystal": 16}, "8 THz": {"by_the_defects": 140, "by_their_bonds_alone": 130, "in_the_pure_crystal": 23}, "12 THz": {"by_the_defects": 220, "by_their_bonds_alone": 110, "in_the_pure_crystal": 35}, "16 THz": {"by_the_defects": 210, "by_their_bonds_alone": 170, "in_the_pure_crystal": 65}}}, "lowest_resonance": {"frequency_THz": 5.9}, "the_guest's_neighbours": [{"to": "2 N", "distance_Å": 1.67, "stretching_constant_eV_per_Å2": 20.1}, {"to": "1 N"}, {"to": "1 N", "stretching_constant_eV_per_Å2": 2.0}, {"to": "1 B", "distance_Å": 1.88, "stretching_constant_eV_per_Å2": 13.8}], "principal_stiffnesses_against_moving_that_atom_alone_eV_per_Å2": {"P": [37.5, 47.8, 51.3]}}, "PBEsol": {"mean_conductivity_at_300_K_without_free_carriers_W_per_m_K": {"pure": 844, "1e17 per cm³": 839, "1e18 per cm³": 801, "1e19 per cm³": 589, "1e20 per cm³": 222, "1e21 per cm³": 55.8}, "defects_per_cm3_that_lower_it_by": {"a tenth": 2.2e+18, "half": 2.7e+19}, "with_1e20_defects_per_cm3": {"fall_at_300_K_percent": 74, "added_thermal_resistivity_at_300_K_m_K_per_kW": 3.3, "conductivity_at_300_K_with_part_of_the_scattering_W_per_m_K": {"the change of the bonds alone, as if the guest had no mass": 255}, "other_conductivities_W_per_m_K": {"at 200 K": {"pure": 1640, "with_defects": 280}, "at 400 K": {"pure": 626, "with_defects": 211}, "at 600 K": {"pure": 436, "with_defects": 193}, "with boundaries that limit free paths to 20 nm, at 300 K": {"pure": 69.5, "with_defects": 49.9}, "with boundaries that limit free paths to 100 nm, at 300 K": {"pure": 225, "with_defects": 103}, "with boundaries that limit free paths to 1000 nm, at 300 K": {"pure": 566, "with_defects": 152}}, "below_which_half_of_the_heat_is_carried_by_relaxation_times_at_300_K": {"frequency_THz": {"pure": 11}, "free_path_nm": {"pure": 290}}, "mean_scattering_rates_of_phonons_at_300_K_per_ns": {"3 THz": {"by_the_defects": 8.2, "by_their_bonds_alone": 7.8, "in_the_pure_crystal": 5.2}, "4 THz": {"by_the_defects": 55, "by_their_bonds_alone": 49, "in_the_pure_crystal": 9.2}, "6 THz": {"by_the_defects": 370, "by_their_bonds_alone": 380, "in_the_pure_crystal": 17}, "8 THz": {"by_the_defects": 120, "by_their_bonds_alone": 110, "in_the_pure_crystal": 23}, "12 THz": {"by_the_defects": 230, "by_their_bonds_alone": 120, "in_the_pure_crystal": 37}, "16 THz": {"by_the_defects": 210, "by_their_bonds_alone": 170, "in_the_pure_crystal": 69}}}, "lowest_resonance": {"frequency_THz": 5.5}, "the_guest's_neighbours": [{"to": "2 N", "distance_Å": 1.68, "stretching_constant_eV_per_Å2": 18.5}, {"to": "1 N"}, {"to": "1 N"}, {"to": "1 B", "distance_Å": 1.89, "stretching_constant_eV_per_Å2": 12.6}], "principal_stiffnesses_against_moving_that_atom_alone_eV_per_Å2": {"P": [34.6, 43.5, 46.8]}}}, "structure": {"host": {"cell_in_Å": {"r²SCAN": {"a": 3.613}, "HSE06": {"a": 3.597}, "PBEsol": {"a": 3.607}}, "sites_in_r²SCAN": [["B", "4a", 0.0, 0.0, 0.0], ["N", "4c", 0.25, 0.25, 0.25]], "starting_structure": "a measured one from the Crystallography Open Database"}, "the_guest's_place_in_r²SCAN_as_fractions_of_the_cell": [0.429, 0.429, 0.967], "nearby_atoms_in_r²SCAN_in_Å_from_the_guest_with_x_along_a_and_y_in_the_plane_of_a_and_b": [["P", 0.0, 0.0, 0.0], ["N", -0.71, 1.26, -0.87], ["N", 1.25, -0.71, -0.87], ["N", -0.66, -0.66, 1.49], ["N", 1.12, 1.12, 1.02], ["B", -1.28, -1.28, -0.54], ["B", -1.58, -1.58, 0.85], ["B", -1.61, 0.32, -1.83], ["B", 0.32, -1.61, -1.83], ["B", 2.11, -1.58, 0.13], ["B", -1.58, 2.11, 0.13], ["B", 0.32, -1.59, 2.12], ["B", -1.59, 0.32, 2.12], ["B", 0.27, 2.11, -1.72], ["B", 2.11, 0.27, -1.72], ["N", -2.52, -0.55, -1.0], ["N", -0.55, -2.52, -1.0]]}, "notes": {"on all the methods": ["These values are for this defect alone, spread at random, with no clusters or precipitates. The higher concentrations may be far more than the crystal can dissolve.", "A charged defect comes with free carriers or with other defects that balance its charge, and their own scattering is left out, as is any heat that carriers conduct. For a shallow dopant, the free carriers can scatter more than the dopant does.", "The charge's pull on the ions is included only within the supercell. In 16 tests in r²SCAN, carrying it on to 11 Å by Coulomb's law typically raised the added resistivity by about 10% (from −4 to +21%), so it's probably a little low here, unless other charges screen that pull. The rates at the lowest frequencies typically rose by half, and at most nearly threefold, while some others fell. In 56 more tests it moved the lowest resonance by over 10% in about a tenth, and at most by a factor of two.", "Spin–orbit coupling is left out.", "In r²SCAN, the added resistivity at 1e20 per cm³ changes by 1.9% without the finest mesh of wavevectors, by relaxation times, and by 2.9% if the second neighbours' own force constants come from the strain alone.", "The pure crystal's own force constants and scattering rates were calculated once beforehand, in 86 core-hours, which the runs below leave out.", "VASP prints its BRMIX warning once in a charged cell's first, rough run, since that starts from neutral atoms' density. That one is harmless."]}, "run_times": ["r²SCAN relaxation in VASP (65 atoms): 228 s on 32 vCPUs (AMD EPYC).", "r²SCAN relaxation in VASP, 2 runs (65 to 217 atoms): 27 to 647 s each on 16 vCPUs (AMD EPYC).", "r²SCAN force constants in VASP, 6 runs (65 to 217 atoms): 1,108 to 2,820 s each on 16 vCPUs (AMD EPYC).", "the change in the force constants, and the supercell's stability, 8 runs: 1 to 2 s each on 4 vCPUs (AMD EPYC, Intel Xeon).", "the T-matrix, and the Boltzmann equation in phono3py, 3 runs: 275 to 337 s each on 16 vCPUs (Intel Xeon).", "the scattering's phase shifts, for any resonances, 3 runs: 63 to 121 s each on 16 vCPUs (AMD EPYC, Intel Xeon).", "HSE06 relaxation in VASP (65 atoms): 131 s on 16 vCPUs (AMD EPYC).", "HSE06 force constants in VASP (65 atoms): 1,894 s on 16 vCPUs (AMD EPYC).", "PBEsol relaxation in VASP (65 atoms): 39 s on 16 vCPUs (AMD EPYC).", "PBEsol force constants in VASP (65 atoms): 294 s on 16 vCPUs (AMD EPYC)."]}